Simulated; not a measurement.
{"formula": "Sr2Ca5Sn3N2", "space_group": "Cmmm", "property": "relaxed structure and formation energy", "method": {"name": "r²SCAN", "program": "dft", "known_error": "On alloys and other crystals with few anions or none in our tests, it missed measured formation enthalpies by 0.05 eV per atom and volumes by 1.5% on average. Its competing phases and elements may have used any of our builds. Put on one zero, their energies agreed within 0.13 meV per atom in nine of ten, but about one magnetic run in fifty ended in another state."}, "notes": ["A learned potential took the relaxation's first steps, and DFT finished it. No distortion of lower symmetry was looked for, except any that an order of spins or orbitals brings, so the crystal may be unstable against one.", "The values with spin–orbit coupling rest on a further run, with no atom moved. All the others leave it out.", "The hull is built from a list of measured and predicted phases of these elements, in the same method. Most of those were relaxed by a learned potential and then loosely by DFT, which in a few left the potential's cell as it was.", "The states at the Fermi level are averaged over about 0.1 eV.", "A label such as Ca1 counts that element's sites, in the structure's order.", "The formation energy is relative to fcc Sr (ferromagnetic in r²SCAN, unlike the real metal; the moments lower that metal by about 8 meV per Sr atom), fcc Ca, grey Sn and N₂ molecules.", "Our list of phases has no other structure of this formula, so none was compared."], "structure": {"cell": {"a": 4.863, "b": 25.144, "c": 5.018}, "sites": [["Sr", "4i", 0, 0.1955, 0], ["Ca", "2a", 0, 0, 0], ["Ca", "4i", 0, 0.4072, 0], ["Ca", "4j", 0, 0.0897, 0.5], ["Sn", "2c", 0.5, 0, 0.5], ["Sn", "4j", 0, 0.2909, 0.5], ["N", "4i", 0, 0.0981, 0]], "relaxed_in": "r²SCAN", "before_relaxation": {"source": "a calculated one from the Open Quantum Materials Database", "space_group": "Cmmm", "cell": {"a": 4.886, "b": 25.07, "c": 5.025}, "sites": [["Sr", "4i", 0, 0.1962, 0], ["Ca", "2a", 0, 0, 0], ["Ca", "4i", 0, 0.4064, 0], ["Ca", "4j", 0, 0.0905, 0.5], ["Sn", "2c", 0.5, 0, 0.5], ["Sn", "4j", 0, 0.292, 0.5], ["N", "4i", 0, 0.0985, 0]]}}, "values": {"formation_energy_eV_per_atom": -0.906, "energy_above_hull_meV_per_atom": 6, "cohesive_energy_eV_per_atom": 3.69, "band_gap_eV": 0.0, "states_at_fermi_level_per_eV_per_atom": 0.1, "unenhanced_sommerfeld_coefficient_mJ_per_K2_per_mol_of_atoms": 0.24, "density_g_per_cm3": 4.11, "volume_Å3_per_atom": 25.57, "magnetic_order": "none", "formation_energy_with_spin_orbit_eV_per_atom": -0.907, "band_gap_with_spin_orbit_eV": 0.0, "states_at_fermi_level_with_spin_orbit_per_eV_per_atom": 0.1, "dimensions_of_bonding": 3, "is_polar": false, "nearest_neighbours_Å": {"Ca–N": 2.44, "Sr–N": 2.45, "Sn–Sn": 3.18, "Ca–Sn": 3.32}, "neighbours": {"Sr": "1 N at 2.45 Å and 6 Sn (2 at 3.47 and 4 at 3.51 Å)", "Ca1": "2 N at 2.47 Å (180° apart), 8 Ca at 3.37 Å and 4 Sn at 3.49 Å", "Ca2 and Ca3": "2 N at 2.44 to 2.52 Å (170 to 174° apart), 6 Ca at 3.37 to 3.49 Å, 4 Sn (2 at 3.32 to 3.43 and 2 at 3.85 to 3.86 Å) and 2 Sr at 3.55 to 3.66 Å", "Sn1": "12 Ca (4 at 3.32, 4 at 3.43 and 4 at 3.49 Å) [cuboctahedron]", "Sn2": "2 Sn at 3.18 Å, 6 Sr (2 at 3.47 and 4 at 3.51 Å) and 4 Ca (2 at 3.85 and 2 at 3.86 Å)", "N": "5 Ca (2 at 2.44, 1 at 2.47 and 2 at 2.52 Å) and 1 Sr at 2.45 Å [NCa₅Sr octahedron, angles 85 to 95°]"}, "shortest_distances_of_other_pairs_Å": {"Sr–Sr": 3.66}, "lowest_mixture_of_other_formulas": [{"formula": "Ca7Sn3N2", "space_group": "Cmmm", "share_of_atoms": 0.714, "formation_energy_eV_per_atom": -0.953, "structure_is_from": "Alexandria"}, {"formula": "Sr7Sn3N2", "space_group": "Pmna", "share_of_atoms": 0.286, "formation_energy_eV_per_atom": -0.811, "structure_is_from": "OQMD"}], "energy_above_that_mixture_meV_per_atom": 6}, "notes_on_the_results": {"notes": ["No moments survive from a start with parallel spins.", "It has no gap, as the valence and conduction bands overlap, by at least 0.54 eV.", "With spin–orbit coupling it has no gap, as the valence and conduction bands overlap by at least 0.48 eV. Without it there is none, as they overlap by at least 0.54 eV. The two overlaps come from different k-points, so a change in them needn't all be the coupling's."]}, "run_times": {"relaxation_and_ground_state": ["The learned potential PET-MAD, first guess at the structure, which DFT may not use (12 atoms): 13 s on 4 vCPUs (AMD EPYC).", "r²SCAN single point, 4 runs (12 atoms): from 13 s (100 k-points, light settings) to 29 s (280 k-points) on 4 vCPUs (AMD EPYC), summing to 80 s.", "r²SCAN relaxation (12 atoms, 160 k-points, 7 steps): 16 s on 16 vCPUs (AMD EPYC).", "r²SCAN single point with band energies, 2 runs (12 atoms, 160 k-points): 12 s (bands at 150 k-points) and 20 s (bands at 431 k-points) on 16 vCPUs (AMD EPYC).", "r²SCAN single point with band energies, 2 runs (12 atoms, 160 k-points, bands at 17 k-points): 19 to 24 s each on 4 vCPUs (AMD EPYC).", "r²SCAN single point with density of states (12 atoms, 72 k-points, 576-point k-mesh for the density of states): 14 s on 16 vCPUs (AMD EPYC).", "r²SCAN+SOC single point with density of states (12 atoms, 72 k-points, 576-point k-mesh for the density of states): 40 s on 16 vCPUs (AMD EPYC).", "r²SCAN+SOC single point with band energies (12 atoms, 72 k-points, bands at 12 k-points): 17 s on 16 vCPUs (AMD EPYC).", "Together these used 41 vCPU-minutes."]}}